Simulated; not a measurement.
{"formula": "Hf3Zr3CoAl2", "space_group": "P-62m", "property": "magnetic moments under pressure", "method": {"name": "r²SCAN, from cells of slightly less and more volume with the shape and atoms relaxed, at 0 K", "program": "dft", "known_error": "In our tests of r²SCAN on three strongly magnetic metals, the net moment's fall with pressure was within 12% of the measured one in two of them, but three times too small in YFe₂, and in 29 crystals whose d ln m/d ln V was 1 or more, another meta-GGA found no magnetic order in half, and typically differed by a factor of two in the rest."}, "notes": ["The values leave out spin–orbit coupling.", "The remaining notes are on the crystal's structure and ground state.", "r²SCAN puts the magnetic metals Cr, Fe and Co too low in energy beside many of their compounds, so one that has been made can seem unstable, most of all where that element is among its competing phases."], "caution": "The crystal's structure or ground state is in some doubt; see the notes after the results.", "structure": {"cell": {"a": 7.866, "c": 3.332}, "sites": [["Hf", "3f", 0.2465, 0, 0], ["Zr", "3g", 0.5994, 0, 0.5], ["Co", "1b", 0, 0, 0.5], ["Al", "2c", "1/3", "2/3", 0]], "relaxed_in": "r²SCAN", "starting_structure": "a calculated one from the Open Quantum Materials Database"}, "values": {"log_moment_slope_with_log_volume": null, "hydrostatic_bulk_modulus_GPa": 114}, "ground_state": {"method": "r²SCAN", "program": "dft", "energy_above_hull_meV_per_atom": 12, "magnetic_order": "ferromagnetic", "kind_of_order_is_decided_in_this_method": false}, "notes_on_the_results": {"notes": ["With 2% less and more volume (steps of 0.02 in ln V), and the shape and atoms relaxed, in the same magnetic order, the pressure changes by +2.36 and −2.20 GPa, which is a bulk modulus of 114 GPa. Each 1% of volume changes a by 0.32% and c by 0.37%.", "The moments are lost when squeezed, so no slope is given. From the squeezed cell to the stretched one, the integral of the spin density's size is 0.023, 0.052 and 0.070 μB per atom.", "The remaining notes are on the crystal's structure and ground state.", "DFT often gives a metal weak moments that the real one lacks, so this one's may not be real."]}, "run_times": {"this_property": ["r²SCAN relaxation in a fixed cell, 6 runs (9 atoms, 735 k-points, spin-polarised): from 36 s (1 step) to 1.7 min (4 steps) on 16 vCPUs (AMD EPYC), summing to 6.6 min."]}}